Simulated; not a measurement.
{"formula": "Tl2FeSnF6", "space_group": "Pmmn", "property": "Bader charges", "method": {"name": "r²SCAN+U (U = 2.5 eV on Fe), with Bader's analysis of the density", "program": "our DFT code", "known_error": "In our tests on over 100 crystals, our DFT code's and VASP's mean charges of an element differed by 0.01 e in the median, and by about 0.3 e at most, in perchlorates, where our DFT code's match a calculation with all the electrons."}, "notes": ["A Bader charge is not an oxidation state: in a salt it's usually smaller, and in an alloy it also counts how the atoms share the space.", "Our own script averages the atoms' charges, and gives any maximum of the density on a bond between two like atoms of a non-metal or metalloid to those atoms.", "The values leave out spin–orbit coupling.", "The remaining notes are on the crystal's structure and ground state.", "In our tests on five chlorides and bromides, the gap in r²SCAN with a U was up to 1.5 eV too narrow. We have tested no fluoride, whose gap may be several eV too narrow.", "With spin–orbit coupling a gap in r²SCAN+U is usually too narrow, so it needn't be nearer the real one than the gap without.", "r²SCAN+U can choose the wrong magnetic order, or give one to a crystal that really has none."], "caution": "The crystal's structure or ground state is in some doubt; see the notes after the results.", "values": {"mean_charges_e": {"Tl": 0.85, "Fe": 1.6, "Sn": 1.59, "F": -0.82}, "mean_basin_volumes_Å3": {"Tl": 30.5, "Fe": 9.5, "Sn": 22.5, "F": 14.6}}, "structure": {"origin_choice": 2, "cell": {"a": 6.039, "b": 8.486, "c": 7.052}, "sites": [["Tl", "4e", 0.25, 0.5231, 0.2639], ["Fe", "2a", 0.25, 0.25, 0.8148], ["Sn", "2b", 0.25, 0.75, 0.7689], ["F", "4e", 0.25, 0.0032, 0.8535], ["F", "4f", -0.008, 0.25, 0.0185], ["F", "4f", 0.0075, 0.25, 0.6206]], "relaxed_in": "r²SCAN+U (U = 2.5 eV on Fe)", "starting_structure": "a calculated one from the Alexandria database"}, "ground_state": {"method": "r²SCAN+U", "program": "our DFT code", "energy_above_hull_meV_per_atom": 62, "magnetic_order": "antiferromagnetic"}, "notes_on_the_results": {"notes": ["The remaining notes are on the crystal's structure and ground state.", "The crystal's relaxation moved far from the starting structure.", "The ground state's band edges weren't searched for again with spin–orbit coupling, so its gap with that may be too wide."]}, "run_times": {"this_property": ["Our DFT code, r²SCAN+U single point with Bader charges (40 atoms, 54 k-points, spin-polarised): 89 s on 16 vCPUs (Intel Xeon)."]}}